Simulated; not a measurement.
{"formula": "CdZnO2", "space_group": "Pmn2_1", "property": "Seebeck coefficient against doping and temperature", "of": {"carriers": "electrons"}, "method": {"name": "Boltzmann equation at a constant relaxation time, on HSE06's bands with spin–orbit coupling, as our own script fitted them to its levels and r²SCAN's", "program": "The DFT code and BoltzTraP2 26.3.1", "known_error": "In our tests on 16 doped crystals with gaps under 1 eV in r²SCAN, it missed 66 measured coefficients by 20 μV/K in the median, and nine in ten by under 70."}, "notes": ["BoltzTraP2 interpolated the bands from 234 k-points that symmetry leaves distinct, and misses further points near the edges by about 2 meV.", "Each mass is that of one parabolic band with as many electrons and the same conductivity or Seebeck coefficient.", "The values without an axis are for grains of all orientations side by side.", "While one sign of carrier conducts, the coefficient depends on how the relaxation time changes with energy, and not on its length. The second set of values has scattering in proportion to the density of states, which in doped crystals missed measurements by more, nearly always falling short, and sometimes had the wrong sign.", "The highest power factor is sought among the dopings of 10¹⁷ to 10²¹ per cm³ that give the coefficient the carriers' own sign, and leave the Fermi level within 0.5 eV of the gap.", "Doping only moves the Fermi level in the static crystal's bands, which is crude at 10²¹ per cm³. Phonon drag and polarons are left out, and whether the crystal can be so doped or so heated isn't calculated.", "The remaining notes are on the crystal's structure and ground state.", "The gap of an oxide of Zn, Cd, In or tetravalent Sn in r²SCAN is often half the real one."], "caution": "Some of these results are doubtful; see the notes after them.", "values": {"net_doping_per_cm3": [1e+18, 1e+19, 1e+20, 1e+21], "seebeck_coefficient_microvolt_per_K": {"300 K": [-286, -116, -32, null], "600 K": [-378, -191, -63, null], "900 K": [-434, -242, -92, null]}, "seebeck_coefficient_with_scattering_by_density_of_states_microvolt_per_K": {"300 K": [-236, -78, -13, null], "600 K": [-323, -141, -29, null], "900 K": [-375, -186, -47, null]}, "seebeck_coefficient_by_axis_microvolt_per_K": {"a": {"300 K": [-286, -116, -32, null], "600 K": [-378, -191, -63, null], "900 K": [-434, -243, -92, null]}, "b": {"300 K": [-286, -116, -32, null], "600 K": [-378, -191, -63, null], "900 K": [-434, -242, -92, null]}, "c": {"300 K": [-287, -116, -32, null], "600 K": [-378, -191, -63, null], "900 K": [-434, -242, -92, null]}}, "conductivity_over_relaxation_time_1e18_per_ohm_m_s": {"300 K": [0.14, 1.3, 10, null], "600 K": [0.13, 1.2, 10, null], "900 K": [0.12, 1.2, 10, null]}, "conductivity_over_relaxation_time_by_axis_1e18_per_ohm_m_s": {"a": {"300 K": [0.13, 1.2, 9.8, null], "600 K": [0.12, 1.2, 9.6, null], "900 K": [0.11, 1.1, 9.4, null]}, "b": {"300 K": [0.14, 1.4, 11, null], "600 K": [0.13, 1.3, 11, null], "900 K": [0.13, 1.2, 11, null]}, "c": {"300 K": [0.14, 1.3, 10, null], "600 K": [0.13, 1.2, 10, null], "900 K": [0.12, 1.2, 10, null]}}, "undoped_seebeck_coefficient_microvolt_per_K": {"900 K": -617}, "undoped_seebeck_coefficient_with_scattering_by_density_of_states_microvolt_per_K": {"900 K": -790}, "undoped_seebeck_coefficient_by_axis_microvolt_per_K": {"a": {"900 K": -612}, "b": {"900 K": -616}, "c": {"900 K": -623}}, "undoped_conductivity_over_relaxation_time_1e18_per_ohm_m_s": {"900 K": 0.001}, "undoped_conductivity_over_relaxation_time_by_axis_1e18_per_ohm_m_s": {"a": {"900 K": 0.00098}, "b": {"900 K": 0.0011}, "c": {"900 K": 0.001}}, "undoped_carriers_of_each_sign_per_cm3": {"900 K": 7700000000000000.0}, "fermi_level_above_the_conduction_band_bottom_eV": {"300 K": [-0.02, 0.07, 0.34, null], "600 K": [-0.09, 0.05, 0.33, null], "900 K": [-0.2, 0.0, 0.31, null]}, "conductivity_mass_in_electron_masses": {"300 K": [0.21, 0.22, 0.27, null], "600 K": [0.22, 0.23, 0.28, null], "900 K": [0.24, 0.24, 0.28, null]}, "seebeck_mass_in_electron_masses": {"300 K": [0.2, 0.2, 0.23, null], "600 K": [0.2, 0.21, 0.23, null], "900 K": [0.21, 0.21, 0.23, null]}, "highest_power_factor_over_relaxation_time_1e10_W_per_m_K2_s": {"300 K": 1.8, "600 K": 4.9, "900 K": 8.9}, "doping_at_that_power_factor_per_cm3": {"300 K": 7e+18, "600 K": 2e+19, "900 K": 5e+19}, "seebeck_coefficient_at_that_power_factor_microvolt_per_K": {"300 K": -135, "600 K": -133, "900 K": -131}, "gap_of_these_bands_eV": 1.47}, "structure": {"cell": {"a": 3.366, "b": 6.925, "c": 4.734}, "sites": [["Cd", "2a", 0, 0.1399, 0], ["Zn", "2a", 0, 0.6143, 0.0076], ["O", "2a", 0, 0.3991, 0.7321], ["O", "2a", 0, 0.8571, 0.7968]], "relaxed_in": "r²SCAN", "starting_structure": "a calculated one from the Alexandria database"}, "ground_state": {"method": "r²SCAN", "program": "dft", "energy_above_hull_meV_per_atom": 66, "magnetic_order": "none"}, "notes_on_the_results": {"notes": ["The bands are r²SCAN's, corrected by a fit to HSE06's own levels at 62 k-points. Near the edges the fit misses a point that is left out of it by about 7 meV, on average.", "The bands have a gap of 1.47 eV, against a gap of 0.36 eV in r²SCAN with spin–orbit coupling.", "Within 0.3 eV of their bottom, the conduction bands have minima at Γ (one valley).", "The undoped values hang on the gap, and the coefficient above all on the assumption that electrons and holes have the same relaxation time. At 900 K they hold only for a perfect crystal, since a real one's defects can outnumber so few carriers. At 900 K the coefficient can be tens of μV/K off, since the sums count no state over 18 kT from the Fermi level. At 300 and 600 K the gap is too wide for the sums to give them.", "A null Seebeck coefficient at one doping is where the Fermi level would lie over 0.5 eV beyond the gap, which wasn't calculated.", "The remaining notes are on the crystal's structure and ground state.", "Another structure of this formula, one from Alexandria in space group Pna2_1, lies 25 meV per atom below the crystal."]}, "run_times": {"this_property": ["r²SCAN+SOC single point with band energies, 7 runs (8 atoms, 168 k-points): from 10 s (bands at 21 k-points) to 26 s (bands at 127 k-points) on 16 vCPUs (AMD EPYC), summing to 99 s.", "Gaussian-process model of a hybrid's correction to the bands, 3 runs: 2 s each on 4 vCPUs (AMD EPYC), summing to 6 s.", "HSE06+SOC single point with band energies, 2 runs (8 atoms, 32 k-points, light settings): 68 s (bands at 20 k-points) and 72 s (bands at 28 k-points) on 16 vCPUs (AMD EPYC).", "BoltzTraP2, band interpolation and Boltzmann transport (8 atoms, 18 bands, 234 irreducible k-points): 20 s on 4 vCPUs (AMD EPYC).", "BoltzTraP2, band interpolation and search for valleys (8 atoms, 18 bands, 234 irreducible k-points): 16 s on 4 vCPUs (AMD EPYC).", "Together these used 67 vCPU-minutes."]}}